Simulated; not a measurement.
{"formula": "FeCo2Pt8", "space_group": "C2/m", "property": "Bader charges", "method": {"name": "r²SCAN, with Bader's analysis of the density", "program": "our DFT code", "known_error": "In our tests on over 100 crystals, our DFT code's and VASP's mean charges of an element differed by 0.01 e in the median, and by about 0.3 e at most, in perchlorates, where our DFT code's match a calculation with all the electrons."}, "notes": ["Sites are numbered by element in the order of the structure's list, and are given only where an element's atoms differ by 0.05 e or more.", "A Bader charge is not an oxidation state: in a salt it's usually smaller, and in an alloy it also counts how the atoms share the space.", "Our own script averages the atoms' charges, and gives any maximum of the density on a bond between two like atoms of a non-metal or metalloid to those atoms.", "Electrons between the atoms, as in an electride, count as an atom's unless the density has a maximum there.", "The values leave out spin–orbit coupling.", "The remaining notes are on the crystal's structure and ground state.", "r²SCAN puts the magnetic metals Cr, Fe and Co too low in energy beside many of their compounds, so one that has been made can seem unstable, most of all where that element is among its competing phases.", "r²SCAN can give a metal moments that are too large, or that the real one lacks, and can choose the wrong order."], "values": {"mean_charges_e": {"Fe": 1.01, "Co": 0.68, "Pt": -0.3}, "charges_of_unlike_sites_e": {"Pt1": -0.32, "Pt2": -0.27, "Pt3": -0.33, "Pt4": -0.27}, "mean_basin_volumes_Å3": {"Fe": 9.5, "Co": 9.9, "Pt": 16.2}}, "structure": {"cell": {"a": 13.941, "b": 3.883, "c": 6.082, "beta": 105.09}, "sites": [["Fe", "2a", 0, 0, 0], ["Co", "4i", 0.2737, 0, 0.3682], ["Pt", "4i", 0.0971, 0, 0.452], ["Pt", "4i", 0.181, 0, 0.9165], ["Pt", "4i", 0.3601, 0, 0.8094], ["Pt", "4i", 0.4533, 0, 0.2697]], "relaxed_in": "r²SCAN", "starting_structure": "a calculated one from the Alexandria database"}, "ground_state": {"method": "r²SCAN", "program": "our DFT code", "energy_above_hull_meV_per_atom": 34, "magnetic_order": "ferromagnetic"}, "run_times": {"this_property": ["Our DFT code, r²SCAN single point with Bader charges (11 atoms, 600 k-points, spin-polarised): 85 s on 16 vCPUs (AMD EPYC)."]}}